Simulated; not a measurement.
{"formula": "Y3Mg2Zr2", "space_group": "Cmmm", "property": "Bader charges", "method": {"name": "r²SCAN, with Bader's analysis of the density", "program": "our DFT code", "known_error": "In our tests on over 100 crystals, our DFT code's and VASP's mean charges of an element differed by 0.01 e in the median, and by about 0.3 e at most, in perchlorates, where our DFT code's match a calculation with all the electrons."}, "notes": ["Sites are numbered by element in the order of the structure's list, and are given only where an element's atoms differ by 0.05 e or more.", "A Bader charge is not an oxidation state: in a salt it's usually smaller, and in an alloy it also counts how the atoms share the space.", "Our own script averages the atoms' charges, and gives any maximum of the density on a bond between two like atoms of a non-metal or metalloid to those atoms.", "Electrons between the atoms, as in an electride, count as an atom's unless the density has a maximum there."], "values": {"mean_charges_e": {"Y": 0.93, "Mg": -0.53, "Zr": -0.87}, "charges_of_unlike_sites_e": {"Y1": 0.53, "Y2": 1.13}, "mean_basin_volumes_Å3": {"Y": 23.4, "Mg": 29.2, "Zr": 32.1}}, "structure": {"cell": {"a": 5.026, "b": 22.868, "c": 3.355}, "sites": [["Y", "2a", 0, 0, 0], ["Y", "4i", 0, 0.1514, 0], ["Mg", "4j", 0, 0.4256, 0.5], ["Zr", "4j", 0, 0.2754, 0.5]], "relaxed_in": "r²SCAN", "starting_structure": "a calculated one from the Alexandria database"}, "ground_state": {"method": "r²SCAN", "program": "our DFT code", "energy_above_hull_meV_per_atom": 93, "magnetic_order": "none", "kind_of_order_is_decided_in_this_method": false}, "run_times": {"this_property": ["Our DFT code, r²SCAN single point with Bader charges (7 atoms, 512 k-points): 26 s on 4 vCPUs (AMD EPYC)."]}}